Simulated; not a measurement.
{"formula": "Sr3YZn4", "space_group": "P4/mmm", "property": "orbital make-up of the electronic states", "method": {"name": "r²SCAN, with Löwdin's projections of the states", "program": "our DFT code", "known_error": "In our tests on 61 crystals, our DFT code and VASP agreed within 0.05 eV on a centre and 1 point on a share nine times in ten, but another choice of orbitals often changes a share by 10 to 60% of itself, and typically moves a centre by 0.1 eV, or by 0.3 for an early metal's d and 0.7 for a metal's p."}, "notes": ["Our DFT code projects the states on free atoms' orbitals, made orthogonal by Löwdin's method, and our own script averages over energy, so counts and shares are approximate.", "A shell's centre is the mean energy of the middle 80% of its filled states, over all its element's atoms, and its marks are the means around their 10% and 90% points. Its count includes its share of the bonds, so a formally empty shell has one too.", "In our tests against measurement (in arXiv:1505.05245 and arXiv:2007.11150), r²SCAN put the d states of Zn and Cd 1.6 to 3.2 eV too high.", "Energies are from the Fermi level, and states are counted down to −17 eV. A shell may have gaps between its marks, so its centre is a mean and needn't be a level. Weight in a distant band can pull a mark far out, and the centre too.", "Densities of states are of both spins, and are converged to about 5%, except beside narrow peaks and in dips. Those at the Fermi level are averaged over about 0.1 eV, so beside a steep edge they take in its tail.", "The rest of the states lies in shells that aren't named, such as most elements' outer s, or in no orbital, as between the atoms. Most metals' empty p shells aren't projected on, so their neighbours' counts and shares take in part of that weight.", "The empty d shell of Sr is projected on for the shares, and not for the counts.", "The d shells of Sr and Y are wide enough to take in part of the neighbours' states, so their weight in the filled states and at the Fermi level can be too high."], "structure": {"cell": {"a": 3.793, "c": 15.192}, "sites": [["Sr", "1a", 0, 0, 0], ["Sr", "2g", 0, 0, 0.26], ["Y", "1b", 0, 0, 0.5], ["Zn", "2h", 0.5, 0.5, 0.1284], ["Zn", "2h", 0.5, 0.5, 0.4016]], "relaxed_in": "r²SCAN", "starting_structure": "a calculated one from the Alexandria database"}, "values": {"filled_shells": {"Y 4d": {"electrons_per_atom": 2.7, "centre_eV": -1.58, "lower_mark_eV": -4.5, "upper_mark_eV": -0.3}, "Zn 3d": {"electrons_per_atom": 10.0, "centre_eV": -7.21, "lower_mark_eV": -7.3, "upper_mark_eV": -7.1}}, "states_at_the_fermi_level_per_eV_per_atom": 0.64, "mean_states_per_eV_per_atom_in_ranges_from_the_fermi_level": {"−1.5 to 0 eV": 0.64, "−0.3 to 0 eV": 0.61, "0 to 0.3 eV": 0.68, "0 to 1.5 eV": 0.62}, "shares_at_the_fermi_level_percent": {"Sr 4d": 40, "Y 4d": 20, "Zn 3d": 1, "the rest": 39}, "states_at_the_fermi_level_per_eV_per_atom_of_its_element": {"Sr 4d": 0.68, "Y 4d": 1.04, "Zn 3d": 0.007}}, "ground_state": {"method": "r²SCAN", "program": "our DFT code", "energy_above_hull_meV_per_atom": 69, "magnetic_order": "none"}, "notes_on_the_results": {"notes": ["Within 1.5 eV of the Fermi level the density of states, per eV and atom and averaged over about 0.1 eV, is highest (0.96) at −0.50 eV. It stays above half of that from −1.23 to +0.68 eV. Within 1.5 eV of the Fermi level it is lowest (0.26) at the lower end of that range."]}, "run_times": {"this_property": ["Our DFT code, r²SCAN single point with density of states, 2 runs (8 atoms, 243 k-points, 1,445-point k-mesh for the density of states): 14 s each on 16 vCPUs (AMD EPYC).", "Of these, the runs added for the analysis of the shells (methods run: r²SCAN) used 3.7 vCPU-minutes.", "Of these, the runs added for the analysis of the Fermi level (methods run: r²SCAN) used 3.7 vCPU-minutes.", "A calculation may also rest on runs that weren't added for it."]}}